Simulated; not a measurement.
{"pair": "Mn–Se", "atomic_numbers": [25, 34], "series": ["Short-range repulsion between Mn and another atom", "Short-range repulsion between Se and another atom"], "about": "The energy of two neutral atoms as they're pushed together, over that of the separate atoms in the same method. It sets how an ion scatters and slows in plasma etching, sputtering and implantation. Each value is that of the lowest electronic state found with the nuclei at rest. A real collision can be too fast to stay in that state, and can eject electrons, and in a solid the neighbours change the last few eV.", "method": "All-electron calculations in PySCF, spin-unrestricted, with scalar relativity (spin-free X2C), Gaussian nuclei, density fitting and no spin–orbit coupling. The basis is Dyall's uncontracted all-electron triple-zeta one, to which we added even-tempered diffuse functions, and d and f functions in its gaps. It has no counterpoise correction. Of the functionals, r²SCAN is the main one, and only ωB97M-V has a term for dispersion.", "search": "At each distance r²SCAN searched the spins and the numbers of filled σ, π, δ and φ orbitals, in the like double-zeta basis, with real orbitals and the symmetry C2v. It moved one electron at a time, tried the neighbouring distances' configurations and orbitals, and tried opposite spins on the two atoms. The other methods ranked up to twelve of its configurations within 2 eV of its lowest, in that basis. Its own lowest few and each of theirs were then run in the triple-zeta basis, where each method gives its lowest. They all start from r²SCAN's orbitals, so they can miss a state that it puts higher or lacks, as where Hartree–Fock would part the two spins further, or slide into another of the same symmetry. No solution's stability was tested, so one may be a saddle point, and too high. For each free atom, up to eight within 2 eV were run in every method. A d-block atom was also run from every high-spin filling of its s and d orbitals, and of their hybrids. Under about 100 eV, Hartree–Fock then made a like search of its own for the pair, and gives the lower of its two results. MP2 and CCSD(T) weren't run on that search's states.", "correlated_methods": "CCSD(T) is unrestricted MP2 in the triple-zeta basis, plus the difference between CCSD(T) and MP2 in the double-zeta one, without its highest empty orbitals. For the pair it's the lowest over the configurations that are lowest in r²SCAN, ωB97M-V or MP2. A run with an amplitude over 0.6 has broken down, and isn't counted, for the pair or for an atom. CCSD(T) also needs the same Hartree–Fock determinant in both bases. So under 100 eV it isn't given where a jump in the difference between their MP2 correlation energies suggests otherwise, as at about 0.2% of points. MP2 and CCSD(T) correlate the outer 31 of the 59 electrons, and are given only at distances where a gap still lies between those and the rest. In MP2 tests of four heavy pairs that freeze shallow shells, that raised the repulsion by up to 4% at 20 to 110 eV, and by up to 16% at a few eV.", "formulas": "ZBL, Kr–C and Molière aren't calculations of this pair. They're the general screened Coulomb formulas that simulators of sputtering and implantation use, with the last two on Firsov's screening length, as in SDTrimSP's manual (Mutzke et al., report IPP 2019-02).", "numerical_checks": "A sample of 89 pairs was searched again, about twice as widely. Atoms with open d shells are the hardest to search, and there is one such atom in 39 of those pairs, and two in 14. Of the sample's 1845 distances, the second search was over 0.05 eV lower at 5 (at worst by 0.08 eV, for Mg–La at 2.2 Å, or 4% of its energy of 2.11 eV), and the first at 4 (at worst by 0.12 eV, for Br–Zr at 2 Å, or 7.1% of its energy of -1.67 eV). At 24 test geometries of 12 pairs, a much finer grid, exact integrals on the same density, and dropping fewer nearly dependent functions each moved r²SCAN's repulsion by at most 0.004 eV, and at most 0.7%.", "lab_check": "This sort of pair hasn't been checked against measurements, which we have only for pairs of noble gases. Pairs of noble gases missed our check against 26 curves of 14 pairs, which were fitted to the scattering of fast beams between 1954 and 1974, and mostly come from one review (Leonas, Sov. Phys. Usp. 15, 266 (1973)). At the middles of those curves, from 0.4 to 78 eV, r²SCAN's closest approach is off by a mean 5.4% (the mark was 5%, the signed mean is +3.7% and the worst 13%), CCSD(T)'s by 5.4% and the ZBL formula's by 9.7%. In its changes between pairs, of a mean 0.61 Å, r²SCAN is off by 21% (the mark was a third), with the right sign in 219 of the 222 over 0.1 Å.", "doubts": ["Some of these results are doubtful; see the notes after them."], "free_atoms_in_r²SCAN": {"Mn": {"spin": 5, "highest_filled_level_eV": -4.55}, "Se": {"spin": 2, "highest_filled_level_eV": -5.98}}, "energies_eV": [{"distance_Å": 0.25, "r²SCAN": 8922.8, "LDA": 8901.7, "PBE0": 8918.5, "ωB97M-V": 8923.2, "Hartree–Fock": 8933.5, "ZBL": 9063.2, "Kr–C": 9027.7, "Molière": 8998.1}, {"distance_Å": 0.3, "r²SCAN": 5831.5, "LDA": 5813.9, "PBE0": 5827.9, "ωB97M-V": 5832.2, "Hartree–Fock": 5839.8, "ZBL": 5891.5, "Kr–C": 5919.1, "Molière": 6097.5}, {"distance_Å": 0.35, "r²SCAN": 4010.9, "LDA": 3996.2, "PBE0": 4008.5, "ωB97M-V": 4011.9, "Hartree–Fock": 4021.2, "ZBL": 3996.4, "Kr–C": 4040.6, "Molière": 4324.9}, {"distance_Å": 0.4, "r²SCAN": 2714.3, "LDA": 2703.1, "PBE0": 2712.2, "ωB97M-V": 2715.0, "Hartree–Fock": 2719.6, "MP2": 2715.3, "CCSD(T)": 2716.0, "ZBL": 2802.6, "Kr–C": 2844.2, "Molière": 3168.2}, {"distance_Å": 0.45, "r²SCAN": 1891.1, "LDA": 1882.1, "PBE0": 1889.7, "ωB97M-V": 1892.1, "Hartree–Fock": 1895.5, "MP2": 1891.4, "CCSD(T)": 1892.1, "ZBL": 2018.8, "Kr–C": 2051.8, "Molière": 2375.8}, {"distance_Å": 0.5, "r²SCAN": 1361.8, "LDA": 1354.3, "PBE0": 1361.0, "ωB97M-V": 1363.0, "Hartree–Fock": 1366.3, "MP2": 1362.0, "CCSD(T)": 1362.8, "ZBL": 1486.4, "Kr–C": 1510.7, "Molière": 1812.8}, {"distance_Å": 0.6, "r²SCAN": 768.8, "LDA": 762.8, "PBE0": 768.8, "ωB97M-V": 770.3, "Hartree–Fock": 775.6, "MP2": 769.0, "CCSD(T)": 770.3, "ZBL": 848.6, "Kr–C": 860.2, "Molière": 1094.7}, {"distance_Å": 0.7, "r²SCAN": 461.4, "LDA": 456.4, "PBE0": 461.9, "ωB97M-V": 463.2, "Hartree–Fock": 469.4, "MP2": 461.5, "CCSD(T)": 463.3, "ZBL": 510.4, "Kr–C": 515.7, "Molière": 683.5}, {"distance_Å": 0.8, "r²SCAN": 281.7, "LDA": 277.3, "PBE0": 282.3, "ωB97M-V": 283.3, "Hartree–Fock": 290.3, "MP2": 281.2, "CCSD(T)": 283.5, "ZBL": 319.1, "Kr–C": 321.4, "Molière": 436.5}, {"distance_Å": 0.9, "r²SCAN": 172.3, "LDA": 168.4, "PBE0": 173.0, "ωB97M-V": 173.8, "Hartree–Fock": 180.9, "MP2": 171.5, "CCSD(T)": 173.9, "ZBL": 205.6, "Kr–C": 206.3, "Molière": 283.5}, {"distance_Å": 1.0, "r²SCAN": 106.6, "LDA": 102.5, "PBE0": 107.2, "ωB97M-V": 107.8, "Hartree–Fock": 114.4, "MP2": 104.9, "CCSD(T)": 107.9, "ZBL": 135.7, "Kr–C": 135.5, "Molière": 186.4}, {"distance_Å": 1.1, "r²SCAN": 66.78, "LDA": 63.19, "PBE0": 67.57, "ωB97M-V": 68.24, "Hartree–Fock": 73.4, "MP2": 65.54, "CCSD(T)": 68.07, "ZBL": 91.47, "Kr–C": 90.53, "Molière": 123.9}, {"distance_Å": 1.2, "r²SCAN": 42.11, "LDA": 38.96, "PBE0": 42.57, "ωB97M-V": 43.13, "Hartree–Fock": 48.0, "MP2": 41.48, "CCSD(T)": 43.2, "ZBL": 62.79, "Kr–C": 61.32, "Molière": 82.99}, {"distance_Å": 1.3, "r²SCAN": 25.92, "LDA": 23.17, "PBE0": 26.52, "ωB97M-V": 27.1, "Hartree–Fock": 31.78, "MP2": 25.62, "CCSD(T)": 27.15, "ZBL": 43.81, "Kr–C": 41.98, "Molière": 55.99}, {"distance_Å": 1.4, "r²SCAN": 15.31, "LDA": 13.12, "PBE0": 16.03, "ωB97M-V": 16.54, "Hartree–Fock": 21.29, "MP2": 15.68, "CCSD(T)": 16.7, "ZBL": 31.04, "Kr–C": 28.98, "Molière": 38.0}, {"distance_Å": 1.5, "r²SCAN": 8.308, "LDA": 6.459, "PBE0": 9.052, "ωB97M-V": 9.711, "Hartree–Fock": 13.83, "MP2": 9.386, "CCSD(T)": 9.734, "ZBL": 22.29, "Kr–C": 20.15, "Molière": 25.92}, {"distance_Å": 1.6, "r²SCAN": 3.686, "LDA": 2.043, "PBE0": 4.413, "ωB97M-V": 5.072, "Hartree–Fock": 8.679, "MP2": 4.861, "CCSD(T)": 5.072, "ZBL": 16.22, "Kr–C": 14.09, "Molière": 17.76}, {"distance_Å": 1.8, "r²SCAN": -1.226, "LDA": -2.543, "PBE0": -0.573, "ωB97M-V": 0.063, "Hartree–Fock": 2.81, "MP2": 0.003, "CCSD(T)": 0.059, "ZBL": 8.885, "Kr–C": 6.983, "Molière": 8.436}, {"distance_Å": 2.0, "r²SCAN": -2.995, "LDA": -4.084, "PBE0": -2.423, "ωB97M-V": -1.803, "Hartree–Fock": 0.254, "MP2": -1.772, "CCSD(T)": -1.811, "ZBL": 5.06, "Kr–C": 3.51, "Molière": 4.056}], "closest_approach": {"about": "The turning point of a head-on collision with that energy in the centre-of-mass frame, by interpolating each method's energies.", "values": [{"energy_eV": 1, "distance_Å": {"r²SCAN": 1.685, "LDA": 1.632, "PBE0": 1.714, "ωB97M-V": 1.744, "Hartree–Fock": 1.903, "MP2": 1.739, "CCSD(T)": 1.744, "ZBL": 2.641, "Kr–C": 2.373, "Molière": 2.39}, "formulas'_errors_in_%_of_r²SCAN's_distance": {"ZBL": 56.7, "Kr–C": 40.8, "Molière": 41.8}, "of_the_methods_but_Hartree–Fock": {"spread_in_%_of_r²SCAN's_distance": 6.7, "against_ZBL": "all stop the atoms closer together"}}, {"energy_eV": 3, "distance_Å": {"r²SCAN": 1.619, "LDA": 1.574, "PBE0": 1.641, "ωB97M-V": 1.662, "Hartree–Fock": 1.791, "MP2": 1.656, "CCSD(T)": 1.662, "ZBL": 2.197, "Kr–C": 2.046, "Molière": 2.083}, "formulas'_errors_in_%_of_r²SCAN's_distance": {"ZBL": 35.7, "Kr–C": 26.4, "Molière": 28.6}, "of_the_methods_but_Hartree–Fock": {"spread_in_%_of_r²SCAN's_distance": 5.4, "against_ZBL": "all stop the atoms closer together"}}, {"energy_eV": 10, "distance_Å": {"r²SCAN": 1.472, "LDA": 1.442, "PBE0": 1.484, "ωB97M-V": 1.495, "Hartree–Fock": 1.571, "MP2": 1.489, "CCSD(T)": 1.495, "ZBL": 1.76, "Kr–C": 1.697, "Molière": 1.754}, "formulas'_errors_in_%_of_r²SCAN's_distance": {"ZBL": 19.6, "Kr–C": 15.3, "Molière": 19.2}, "of_the_methods_but_Hartree–Fock": {"spread_in_%_of_r²SCAN's_distance": 3.6, "against_ZBL": "all stop the atoms closer together"}}, {"energy_eV": 30, "distance_Å": {"r²SCAN": 1.27, "LDA": 1.251, "PBE0": 1.274, "ωB97M-V": 1.278, "Hartree–Fock": 1.314, "MP2": 1.267, "CCSD(T)": 1.279, "ZBL": 1.41, "Kr–C": 1.391, "Molière": 1.462}, "formulas'_errors_in_%_of_r²SCAN's_distance": {"ZBL": 11.0, "Kr–C": 9.5, "Molière": 15.0}, "of_the_methods_but_Hartree–Fock": {"spread_in_%_of_r²SCAN's_distance": 2.2, "against_ZBL": "all stop the atoms closer together"}}, {"energy_eV": 100, "distance_Å": {"r²SCAN": 1.013, "LDA": 1.005, "PBE0": 1.015, "ωB97M-V": 1.016, "Hartree–Fock": 1.03, "MP2": 1.01, "CCSD(T)": 1.016, "ZBL": 1.077, "Kr–C": 1.075, "Molière": 1.153}, "formulas'_errors_in_%_of_r²SCAN's_distance": {"ZBL": 6.3, "Kr–C": 6.1, "Molière": 13.8}, "of_the_methods_but_Hartree–Fock": {"spread_in_%_of_r²SCAN's_distance": 1.1, "against_ZBL": "all stop the atoms closer together"}}, {"energy_eV": 300, "distance_Å": {"r²SCAN": 0.787, "LDA": 0.784, "PBE0": 0.788, "ωB97M-V": 0.788, "Hartree–Fock": 0.793, "MP2": 0.787, "CCSD(T)": 0.788, "ZBL": 0.814, "Kr–C": 0.815, "Molière": 0.887}, "formulas'_errors_in_%_of_r²SCAN's_distance": {"ZBL": 3.4, "Kr–C": 3.6, "Molière": 12.6}, "of_the_methods_but_Hartree–Fock": {"spread_in_%_of_r²SCAN's_distance": 0.5, "against_ZBL": "all stop the atoms closer together"}}, {"energy_eV": 1000, "distance_Å": {"r²SCAN": 0.552, "LDA": 0.551, "PBE0": 0.552, "ωB97M-V": 0.552, "Hartree–Fock": 0.553, "MP2": 0.552, "CCSD(T)": 0.552, "ZBL": 0.57, "Kr–C": 0.572, "Molière": 0.619}, "formulas'_errors_in_%_of_r²SCAN's_distance": {"ZBL": 3.2, "Kr–C": 3.6, "Molière": 12.1}, "of_the_methods_but_Hartree–Fock": {"spread_in_%_of_r²SCAN's_distance": 0.3, "against_ZBL": "all stop the atoms closer together"}}, {"energy_eV": 3000, "distance_Å": {"r²SCAN": 0.3869, "LDA": 0.3864, "PBE0": 0.3868, "ωB97M-V": 0.387, "Hartree–Fock": 0.3872, "ZBL": 0.3901, "Kr–C": 0.3922, "Molière": 0.4092}, "formulas'_errors_in_%_of_r²SCAN's_distance": {"ZBL": 0.8, "Kr–C": 1.3, "Molière": 5.8}, "of_the_methods_but_Hartree–Fock": {"spread_in_%_of_r²SCAN's_distance": 0.1, "against_ZBL": "all stop the atoms closer together"}}]}, "momentum_transfer_cross_section": {"about": "The classical scattering integral of 1 − cos θ over the impact area, at that energy in the centre-of-mass frame, by our own quadrature. A calculated curve counts only where it's positive, so the pair's attraction is left out. The nuclear stopping is the energy that the moving atom loses to one at rest, integrated over the impact area, and so is that area times half its loss in a head-on collision. It's for the elements' mean masses, and leaves out electronic stopping.", "values": [{"energy_eV": 100, "area_Å²": {"r²SCAN": 3.77, "LDA": 3.69, "PBE0": 3.78, "ωB97M-V": 3.79, "Hartree–Fock": 3.9, "MP2": 3.73, "CCSD(T)": 3.79, "ZBL": 4.3, "Kr–C": 4.27, "Molière": 4.84}, "formulas'_errors_in_%_of_r²SCAN's_area": {"ZBL": 14.0, "Kr–C": 13.2, "Molière": 28.5}, "nuclear_stopping": {"Mn on Se": {"energy_in_the_laboratory_eV": 170, "eV_Å²": {"r²SCAN": 309.0, "ZBL": 353.0}}, "Se on Mn": {"energy_in_the_laboratory_eV": 244, "eV_Å²": {"r²SCAN": 445.0, "ZBL": 507.0}}}}, {"energy_eV": 300, "area_Å²": {"r²SCAN": 2.34, "LDA": 2.32, "PBE0": 2.34, "ωB97M-V": 2.34, "Hartree–Fock": 2.38, "MP2": 2.33, "CCSD(T)": 2.35, "ZBL": 2.53, "Kr–C": 2.54, "Molière": 2.98}, "formulas'_errors_in_%_of_r²SCAN's_area": {"ZBL": 8.0, "Kr–C": 8.4, "Molière": 27.2}, "nuclear_stopping": {"Mn on Se": {"energy_in_the_laboratory_eV": 509, "eV_Å²": {"r²SCAN": 576.0, "ZBL": 622.0}}, "Se on Mn": {"energy_in_the_laboratory_eV": 731, "eV_Å²": {"r²SCAN": 828.0, "ZBL": 894.0}}}}, {"energy_eV": 1000, "area_Å²": {"r²SCAN": 1.22, "LDA": 1.22, "PBE0": 1.22, "ωB97M-V": 1.22, "Hartree–Fock": 1.23, "MP2": 1.22, "CCSD(T)": 1.22, "ZBL": 1.29, "Kr–C": 1.3, "Molière": 1.54}, "formulas'_errors_in_%_of_r²SCAN's_area": {"ZBL": 5.6, "Kr–C": 6.5, "Molière": 26.1}, "nuclear_stopping": {"Mn on Se": {"energy_in_the_laboratory_eV": 1696, "eV_Å²": {"r²SCAN": 1000.0, "ZBL": 1060.0}}, "Se on Mn": {"energy_in_the_laboratory_eV": 2437, "eV_Å²": {"r²SCAN": 1440.0, "ZBL": 1520.0}}}}, {"energy_eV": 3000, "area_Å²": {"r²SCAN": 0.61, "LDA": 0.608, "PBE0": 0.609, "ωB97M-V": 0.61, "Hartree–Fock": 0.61, "ZBL": 0.636, "Kr–C": 0.643, "Molière": 0.729}, "formulas'_errors_in_%_of_r²SCAN's_area": {"ZBL": 4.2, "Kr–C": 5.4, "Molière": 19.6}, "nuclear_stopping": {"Mn on Se": {"energy_in_the_laboratory_eV": 5087, "eV_Å²": {"r²SCAN": 1500.0, "ZBL": 1560.0}}, "Se on Mn": {"energy_in_the_laboratory_eV": 7312, "eV_Å²": {"r²SCAN": 2160.0, "ZBL": 2250.0}}}}]}, "electronic_states": {"about": "In r²SCAN. The screening is the energy as a share of the bare nuclei's repulsion. The spin is the excess of electrons with one spin over those with the other, or 2S. Where S² is well over S(S + 1), the determinant mixes several spin states, and its spin needn't be the true ground state's. Other methods' spins are given where their lowest configuration's differs. A dipole is positive if the second atom's end is. The next configuration's energy is over the lowest's, and is given only where one that was run lies within 1 eV. It has to differ in its numbers of σ, π, δ or φ electrons, or of doubly filled orbitals.", "values": [{"distance_Å": 0.25, "screening": 0.182, "electrons": "24 σ, 24 π, 11 δ", "spin": 1, "S²": 0.76, "highest_filled_level_eV": -3.01, "dipole_D": -1.0, "spin_in_other_methods": {"Hartree–Fock": 3}, "next_configuration_eV": 0.51, "starts_tried": 17}, {"distance_Å": 0.3, "screening": 0.143, "electrons": "25 σ, 24 π, 10 δ", "spin": 3, "S²": 3.75, "highest_filled_level_eV": -4.2, "dipole_D": -0.21, "next_configuration_eV": 0.97, "starts_tried": 19}, {"distance_Å": 0.35, "screening": 0.115, "electrons": "26 σ, 24 π, 9 δ", "spin": 1, "S²": 0.76, "highest_filled_level_eV": -1.8, "dipole_D": 0.83, "next_configuration_eV": 0.02, "starts_tried": 10}, {"distance_Å": 0.4, "screening": 0.0887, "electrons": "27 σ, 24 π, 8 δ", "spin": 1, "S²": 0.76, "highest_filled_level_eV": -2.59, "dipole_D": 1.43, "next_configuration_eV": 0.78, "starts_tried": 9}, {"distance_Å": 0.45, "screening": 0.0695, "electrons": "27 σ, 24 π, 8 δ", "spin": 1, "S²": 0.76, "highest_filled_level_eV": -2.35, "dipole_D": 1.65, "next_configuration_eV": 0.34, "starts_tried": 8}, {"distance_Å": 0.5, "screening": 0.0556, "electrons": "26 σ, 25 π, 8 δ", "spin": 1, "S²": 0.76, "highest_filled_level_eV": -2.08, "dipole_D": 2.77, "next_configuration_eV": 0.1, "starts_tried": 8}, {"distance_Å": 0.6, "screening": 0.0377, "electrons": "26 σ, 25 π, 8 δ", "spin": 1, "S²": 0.76, "highest_filled_level_eV": -2.97, "dipole_D": 2.53, "starts_tried": 11}, {"distance_Å": 0.7, "screening": 0.0264, "electrons": "25 σ, 26 π, 8 δ", "spin": 3, "S²": 3.76, "highest_filled_level_eV": -4.98, "dipole_D": 1.54, "starts_tried": 12}, {"distance_Å": 0.8, "screening": 0.0184, "electrons": "25 σ, 26 π, 8 δ", "spin": 3, "S²": 3.76, "highest_filled_level_eV": -4.81, "dipole_D": 1.19, "next_configuration_eV": 0.78, "starts_tried": 11}, {"distance_Å": 0.9, "screening": 0.0127, "electrons": "25 σ, 26 π, 8 δ", "spin": 3, "S²": 3.76, "highest_filled_level_eV": -5.1, "dipole_D": 0.36, "starts_tried": 16}, {"distance_Å": 1.0, "screening": 0.00871, "electrons": "25 σ, 26 π, 8 δ", "spin": 3, "S²": 3.76, "highest_filled_level_eV": -4.4, "dipole_D": -0.35, "spin_in_other_methods": {"LDA": 1, "Hartree–Fock": 5}, "next_configuration_eV": 0.04, "starts_tried": 25}, {"distance_Å": 1.1, "screening": 0.006, "electrons": "26 σ, 26 π, 7 δ", "spin": 5, "S²": 8.76, "highest_filled_level_eV": -5.07, "dipole_D": 0.56, "spin_in_other_methods": {"LDA": 1, "ωB97M-V": 3, "MP2": 1, "CCSD(T)": 1}, "next_configuration_eV": 0.08, "starts_tried": 27}, {"distance_Å": 1.2, "screening": 0.00413, "electrons": "27 σ, 26 π, 6 δ", "spin": 5, "S²": 8.76, "highest_filled_level_eV": -4.76, "dipole_D": -0.18, "spin_in_other_methods": {"LDA": 1, "MP2": 1, "CCSD(T)": 1}, "next_configuration_eV": 0.01, "starts_tried": 58}, {"distance_Å": 1.3, "screening": 0.00275, "electrons": "27 σ, 26 π, 6 δ", "spin": 5, "S²": 8.76, "highest_filled_level_eV": -4.75, "dipole_D": -0.89, "spin_in_other_methods": {"LDA": 1, "ωB97M-V": 3, "MP2": 1, "CCSD(T)": 1}, "next_configuration_eV": 0.17, "starts_tried": 52}, {"distance_Å": 1.4, "screening": 0.00175, "electrons": "27 σ, 26 π, 6 δ", "spin": 5, "S²": 8.77, "highest_filled_level_eV": -4.81, "dipole_D": -1.56, "spin_in_other_methods": {"LDA": 3, "ωB97M-V": 3, "MP2": 1}, "next_configuration_eV": 0.35, "starts_tried": 38}, {"distance_Å": 1.5, "screening": 0.00102, "electrons": "27 σ, 26 π, 6 δ", "spin": 5, "S²": 8.78, "highest_filled_level_eV": -4.89, "dipole_D": -2.13, "spin_in_other_methods": {"ωB97M-V": 3}, "next_configuration_eV": 0.55, "starts_tried": 34}, {"distance_Å": 1.6, "screening": 0.000482, "electrons": "27 σ, 26 π, 6 δ", "spin": 5, "S²": 8.79, "highest_filled_level_eV": -5.0, "dipole_D": -2.66, "next_configuration_eV": 0.78, "starts_tried": 35}, {"distance_Å": 1.8, "screening": -0.00018, "electrons": "27 σ, 26 π, 6 δ", "spin": 5, "S²": 8.82, "highest_filled_level_eV": -5.19, "dipole_D": -3.69, "starts_tried": 34}, {"distance_Å": 2.0, "screening": -0.000489, "electrons": "27 σ, 26 π, 6 δ", "spin": 5, "S²": 8.85, "highest_filled_level_eV": -5.26, "dipole_D": -4.65, "starts_tried": 36}]}, "convergence_with_the_basis": [{"distance_Å": 0.4, "r²SCAN_eV": {"double_zeta": 2743.6, "triple_zeta": 2714.3, "quadruple_zeta": 2712.0}, "triple_over_quadruple_in_%": 0.1}, {"distance_Å": 0.8, "r²SCAN_eV": {"double_zeta": 284.9, "triple_zeta": 281.7, "quadruple_zeta": 281.1}, "triple_over_quadruple_in_%": 0.2}, {"distance_Å": 1.3, "r²SCAN_eV": {"double_zeta": 26.1, "triple_zeta": 25.92, "quadruple_zeta": 25.86}, "triple_over_quadruple_in_%": 0.2}, {"distance_Å": 1.6, "r²SCAN_eV": {"double_zeta": 3.698, "triple_zeta": 3.686, "quadruple_zeta": 3.665}, "triple_over_quadruple_in_%": 0.6}], "against_VASP": {"about": "How close VASP's PAW files can come. These are other runs than those above: r²SCAN without spin and with Fermi smearing of 0.3 eV, for the pair and its atoms, so that both codes treat spin and occupations alike. The values are free energies. VASP had its PBE-made files, a cubic box of 11 Å and the stated cutoff. Its error is against PySCF with all electrons, and includes those of its frozen cores, its overlapping spheres, its cutoff and its box, and that of PySCF's basis. The box's reached 3.5% in tests with Cs, at 3 eV. VASP's error is given as a percentage only where the all-electron repulsion is over 3 eV. A null is a run that didn't converge or finish, as VASP's may not where its spheres overlap far.", "values": [{"distance_Å": 0.9, "all_electrons_eV": 167.8, "VASP_eV": {"Mn and Se at 400 eV": 72.73, "Mn_pv and Se at 400 eV": 96.78, "Mn_sv_GW and Se_sv_GW at 900 eV": 197.9}, "error_in_%": {"Mn and Se at 400 eV": -56.7, "Mn_pv and Se at 400 eV": -42.3, "Mn_sv_GW and Se_sv_GW at 900 eV": 17.9}}, {"distance_Å": 1.0, "all_electrons_eV": 101.4, "VASP_eV": {"Mn and Se at 400 eV": 49.66, "Mn_pv and Se at 400 eV": 61.32, "Mn_sv_GW and Se_sv_GW at 900 eV": 107.8}, "error_in_%": {"Mn and Se at 400 eV": -51.0, "Mn_pv and Se at 400 eV": -39.5, "Mn_sv_GW and Se_sv_GW at 900 eV": 6.3}}, {"distance_Å": 1.1, "all_electrons_eV": 61.76, "VASP_eV": {"Mn and Se at 400 eV": 34.99, "Mn_pv and Se at 400 eV": 40.84, "Mn_sv_GW and Se_sv_GW at 900 eV": 61.86}, "error_in_%": {"Mn and Se at 400 eV": -43.3, "Mn_pv and Se at 400 eV": -33.9, "Mn_sv_GW and Se_sv_GW at 900 eV": 0.2}}, {"distance_Å": 1.2, "all_electrons_eV": 37.14, "VASP_eV": {"Mn and Se at 400 eV": 24.53, "Mn_pv and Se at 400 eV": 27.57, "Mn_sv_GW and Se_sv_GW at 900 eV": 36.5}, "error_in_%": {"Mn and Se at 400 eV": -33.9, "Mn_pv and Se at 400 eV": -25.8, "Mn_sv_GW and Se_sv_GW at 900 eV": -1.7}}, {"distance_Å": 1.3, "all_electrons_eV": 21.3, "VASP_eV": {"Mn and Se at 400 eV": 16.04, "Mn_pv and Se at 400 eV": 17.65, "Mn_sv_GW and Se_sv_GW at 900 eV": 20.98}, "error_in_%": {"Mn and Se at 400 eV": -24.7, "Mn_pv and Se at 400 eV": -17.1, "Mn_sv_GW and Se_sv_GW at 900 eV": -1.5}}, {"distance_Å": 1.4, "all_electrons_eV": 11.12, "VASP_eV": {"Mn and Se at 400 eV": 9.206, "Mn_pv and Se at 400 eV": 10.07, "Mn_sv_GW and Se_sv_GW at 900 eV": 11.01}, "error_in_%": {"Mn and Se at 400 eV": -17.2, "Mn_pv and Se at 400 eV": -9.4, "Mn_sv_GW and Se_sv_GW at 900 eV": -1.0}}, {"distance_Å": 1.5, "all_electrons_eV": 4.57, "VASP_eV": {"Mn and Se at 400 eV": 4.008, "Mn_pv and Se at 400 eV": 4.445, "Mn_sv_GW and Se_sv_GW at 900 eV": 4.54}, "error_in_%": {"Mn and Se at 400 eV": -12.3, "Mn_pv and Se at 400 eV": -2.7, "Mn_sv_GW and Se_sv_GW at 900 eV": -0.7}}, {"distance_Å": 1.6, "all_electrons_eV": 0.395, "VASP_eV": {"Mn and Se at 400 eV": 0.295, "Mn_pv and Se at 400 eV": 0.477, "Mn_sv_GW and Se_sv_GW at 900 eV": 0.384}}, {"distance_Å": 1.8, "all_electrons_eV": -3.735, "VASP_eV": {"Mn and Se at 400 eV": -3.713, "Mn_pv and Se at 400 eV": -3.706, "Mn_sv_GW and Se_sv_GW at 900 eV": -3.741}}, {"distance_Å": 2.0, "all_electrons_eV": -4.924, "VASP_eV": {"Mn and Se at 400 eV": -4.918, "Mn_pv and Se at 400 eV": -4.915, "Mn_sv_GW and Se_sv_GW at 900 eV": -4.928}}, {"distance_Å": 2.2, "all_electrons_eV": -4.842, "VASP_eV": {"Mn and Se at 400 eV": -4.833, "Mn_pv and Se at 400 eV": -4.833, "Mn_sv_GW and Se_sv_GW at 900 eV": -4.844}}]}, "notes_on_the_results": {"doubts": ["At 1.1 Å a coupled-cluster amplitude is over 0.25, so one determinant describes the pair poorly, and MP2 and CCSD(T) are less sure there."]}, "run_times": ["a free atom's levels in PySCF, in r²SCAN and then Hartree–Fock, to choose its frozen core, 2 runs (1 atoms): 7 s each on 16 vCPUs (AMD EPYC).", "all-electron runs of a free atom in PySCF: a search of its configurations in r²SCAN, and then LDA, PBE0, ωB97M-V, Hartree–Fock, MP2 and CCSD(T), 2 runs (1 atoms): 25 to 37 s each on 16 vCPUs (AMD EPYC).", "all-electron runs of the pair at each distance in PySCF: a search of its configurations in r²SCAN, and then LDA, PBE0, ωB97M-V, Hartree–Fock, MP2 and CCSD(T) (2 atoms): 6,270 s on 32 vCPUs (Intel Xeon).", "a search of the pair's configurations, in all-electron Hartree–Fock in PySCF (2 atoms): 1,038 s on 16 vCPUs (AMD EPYC).", "all-electron runs of a free atom in PySCF, from each high-spin filling of its s and d orbitals: r²SCAN, LDA, PBE0, ωB97M-V, Hartree–Fock, MP2 and CCSD(T) (1 atoms): 79 s on 16 vCPUs (Intel Xeon).", "all-electron r²SCAN single points without spin in PySCF, of the pair and its atoms (2 atoms): 126 s on 16 vCPUs (AMD EPYC)."]}